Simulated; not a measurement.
{"formula": "YVPt6", "space_group": "P4/mmm", "property": "Bader charges", "method": {"name": "r²SCAN, with Bader's analysis of the density", "program": "our DFT code", "known_error": "In our tests on over 100 crystals, our DFT code's and VASP's mean charges of an element differed by 0.01 e in the median, and by about 0.3 e at most, in perchlorates, where our DFT code's match a calculation with all the electrons."}, "notes": ["Sites are numbered by element in the order of the structure's list, and are given only where an element's atoms differ by 0.05 e or more.", "A Bader charge is not an oxidation state: in a salt it's usually smaller, and in an alloy it also counts how the atoms share the space.", "Our own script averages the atoms' charges, and gives any maximum of the density on a bond between two like atoms of a non-metal or metalloid to those atoms.", "Electrons between the atoms, as in an electride, count as an atom's unless the density has a maximum there.", "The values leave out spin–orbit coupling.", "The remaining notes are on the crystal's structure and ground state.", "r²SCAN can give a metal moments that are too large, or that the real one lacks, and can choose the wrong order."], "values": {"mean_charges_e": {"Y": 1.79, "V": 1.44, "Pt": -0.54}, "charges_of_unlike_sites_e": {"Pt1": -0.68, "Pt2": -0.4, "Pt3": -0.54}, "mean_basin_volumes_Å3": {"Y": 12.0, "V": 9.2, "Pt": 17.8}}, "structure": {"cell": {"a": 3.99, "c": 8.035}, "sites": [["Y", "1a", 0, 0, 0], ["V", "1b", 0, 0, 0.5], ["Pt", "1c", 0.5, 0.5, 0], ["Pt", "1d", 0.5, 0.5, 0.5], ["Pt", "4i", 0, 0.5, 0.2669]], "relaxed_in": "r²SCAN", "starting_structure": "a calculated one from the Alexandria database"}, "ground_state": {"method": "r²SCAN", "program": "our DFT code", "energy_above_hull_meV_per_atom": 16, "magnetic_order": "antiferromagnetic"}, "run_times": {"this_property": ["Our DFT code, r²SCAN single point with Bader charges (16 atoms, 324 k-points, spin-polarised): 29 s on 16 vCPUs (AMD EPYC)."]}}